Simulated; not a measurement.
{"step": "AlF* + H* → Al* + HF*", "face": "Mo(111)", "about": "Part of a network of reactions for the thermal atomic layer deposition of Mo on itself. The slab was cut from the crystal at rev-vdW-DF2's lattice (a = 3.149 Å), and is 9.7 Å thick, with its lowest 50% of atoms held. In rev-vdW-DF2 its surface energy is 8% above that of the lowest face that was tried, (110). In rev-vdW-DF2's tests of this slab with Cl, CO and an adatom, a finer k-mesh than the energies' moved an energy of adsorption by up to 0.03 eV (1.5%), a wider cell (where the site was the same) by 0.010 eV (0.6%), and more held layers by 0.06 eV (3.7%), where the percentages are of those energies' mean size.", "method": "Plane-wave PAW DFT in our DFT code. rev-vdW-DF2 made the structures and vibrations, from starts that learned potentials proposed, and r²SCAN+rVV10, optB88-vdW and RPBE are single points on those structures. optB88-vdW is close kin to rev-vdW-DF2, so their agreement shows little, and RPBE has no dispersion, so it binds large fragments too weakly. A star marks what is adsorbed. Each fragment is alone in its cell on a clean face, where a film that grows is crowded and rough. Energies are electronic, with no zero-point energy unless they say so. The slab is Mo84, with its lowest 42 atoms held, in a cell of 1.20 nm² by 25 Å, with a dipole correction. Its k-mesh is 2×2 shifted for structures and 3×3 shifted for energies, which are extrapolated from a Gaussian smearing of 0.2 eV. Each energy had a search for lower electronic states. rev-vdW-DF2's also tested for a magnet, and the other methods have spin only where it found one. Wavenumbers are with the slab held still, so by the reduced mass the stretch of a bond to one of its atoms is too low, by up to about half where that atom is much the lighter. Reactants and products are each at their lowest found, and apart, from runs that aren't among those timed here. Atoms count as bonded within 1.22 times the sum of their covalent radii plus 0.1 Å, and hollows of different stacking aren't told apart.", "search": "The learned potential PET-MAD began 36 scans and 80 guesses with the bonds half made, and refined the lowest. Another learned potential climbed from 32 copies of the lowest tops. DFT tried 2 of the lowest paths, and a lower one may exist. Moves between sites and conformers are taken to be faster than the step. One calculator jumped between all these structures, which is the likely cause of any warning on its trajectory's energy.", "known_errors": ["Against 15 barriers of small molecules on Ru, Rh, Ir and NiAl, derived from measurements (three are those of functionals that match molecular beams, one of them RPBE), the mean absolute error was 0.41 eV (46% of the mean size) in rev-vdW-DF2, 0.50 (55%) in r²SCAN+rVV10, 0.35 (39%) in optB88-vdW and 0.16 (18%) in RPBE. On average rev-vdW-DF2 put the 7 from the gas 0.56 eV (77%) too low, the 5 splittings on the surface 0.29 eV (31%) too low and the 3 recombinations 0.28 eV (22%) too high. In rev-vdW-DF2, 29 differences between them of over 0.2 eV (0.87 on average) were 58% off, and 86% had the right sign. So rev-vdW-DF2 missed our pass mark (0.2 eV and 25%, with differences under 50% off and 85% right in sign). RPBE met it. Trends between faces are barely tested. No measured case had a halogen, a precursor or a large ligand, or was on Mo or a silicide.", "In all 26 whole reactions that were checked against tabulated enthalpies (of metal halides, carbonyls and RuO₄), all four methods put the way from the gaseous precursor to the film too far uphill, by a mean 1.6 to 1.9 eV a molecule (47% to 57% of the mean size). Their spread doesn't show this error, and how it's shared among the steps is unknown.", "A random 162 steps were searched again on PET-MAD alone, about three times as hard and from another seed. In rev-vdW-DF2 its top was over 0.1 eV lower (about 14% of a typical barrier) in 24, and that much higher in 11. Only 10 of the lower ones were converged saddles that lead to the products, and those were at most 0.5 eV lower.", "As a test of the program alone, VASP made r²SCAN+rVV10 single points on the same structures for 1099 steps of smaller fragments without spin. Its barriers differed from our DFT code's by a mean 0.004 eV (0.6% of their mean size), and by at most 0.03."], "outcome": "The top is a saddle that was converged on DFT's forces, with a negative curvature along its mode. DFT relaxations from its two sides gave the structures before and after it. Those could stop at 0.05 eV/Å, so either may be a shelf and no true minimum.", "top_above_the_reactants_eV": {"rev-vdW-DF2": 2.05, "r²SCAN+rVV10": 2.23, "optB88-vdW": 2.14, "RPBE": 1.96, "range": "0.27 eV, 13% of their mean size (0.18 eV without RPBE)"}, "reaction_energy_eV": {"rev-vdW-DF2": 1.69, "r²SCAN+rVV10": 1.81, "optB88-vdW": 1.78, "RPBE": 1.6, "range": "0.21 eV, 12% of their mean size (0.12 eV without RPBE)", "signs": "agree"}, "rates": {"about": "By transition-state theory, at kT/h over the highest in free energy of the top and the two sides, with no tunnelling, diffusion or count of equivalent paths. Where two fragments meet, a constant is per site, and is to be multiplied by both coverages. The adsorbate's atoms vibrate harmonically on a rigid slab, with imaginary modes and those under 50 cm⁻¹ raised to that, which understates the entropy of what is loosely bound.", "°C": [200, 300, 400], "forward": {"rev-vdW-DF2_zero_point_change_to_the_top_eV": -0.03, "rev-vdW-DF2_prefactor_over_the_top_at_300_°C_per_s": "1.7e+13", "log10_rate_constant_per_s": {"rev-vdW-DF2": [-8.4, -4.5, -1.9], "r²SCAN+rVV10": [-10.3, -6.2, -3.2], "optB88-vdW": [-9.4, -5.4, -2.6], "RPBE": [-7.3, -3.7, -1.1], "range": [3.0, 2.5, 2.1], "range_without_RPBE": [1.9, 1.7, 1.3]}}, "backward": {"rev-vdW-DF2_zero_point_change_to_the_top_eV": -0.07, "rev-vdW-DF2_prefactor_over_the_top_at_300_°C_per_s": "3.6e+12", "log10_rate_constant_per_s": {"rev-vdW-DF2": [9.5, 10.0, 10.4], "r²SCAN+rVV10": [8.8, 9.4, 9.9], "optB88-vdW": [9.4, 10.0, 10.4], "RPBE": [9.5, 10.1, 10.4], "range": [0.7, 0.7, 0.5], "range_without_RPBE": [0.7, 0.6, 0.5]}}}, "in_rev-vdW-DF2": {"apart": {"AlF*": "Al to 7 Mo; F to 1 Mo", "H*": "H to 2 Mo", "Al*": "Al to 7 Mo", "HF*": "F to 1 Mo"}, "along_the_path": {"before": {"eV_against_the_top_on_the_structures_mesh": -2.03, "parting_Al1–F2_Å": 1.8, "forming_F2–H3_Å": 2.62, "bonded": "Al to 7 Mo; F to 1 Mo; H to 2 Mo"}, "top": {"eV_against_the_top_on_the_structures_mesh": 0.0, "parting_Al1–F2_Å": 2.04, "forming_F2–H3_Å": 1.06, "bonded": "Al to 7 Mo"}, "after": {"eV_against_the_top_on_the_structures_mesh": -0.35, "parting_Al1–F2_Å": 4.22, "forming_F2–H3_Å": 0.98, "bonded": "Al to 7 Mo; F to 1 Mo"}}, "at_the_top": {"bonds_to_the_slab_Å": {"Al1–Mo(s)": [2.62, 2.69, 2.85, 2.86, 2.99, 3.0, 3.13]}, "own_bonds_Å": {"Al1–F2": 2.04, "F2–H3": 1.06}, "bader_charge_e": 0.34, "bader_charges_e": {"Al1": 0.73, "F2": -0.83, "H3": 0.43}, "work_function_eV": {"clean": 4.27, "with_it": 4.4}, "d_band_centre_of_the_bonded_atoms_when_clean_eV": -0.17, "largest_move_of_a_slab_atom_Å": 0.18, "wavenumbers_cm-1": "193i 63 116 166 214 261 374 648 1683", "structure_Å": "Al1 0.00 0.00 1.00; F2 -1.30 0.28 2.55; H3 -2.01 0.44 1.77; Mo(s) -0.10 0.03 -1.62; Mo(s) 1.56 1.94 -0.67; Mo(s) -2.60 0.51 -0.67; Mo(s) 0.72 -2.38 -0.66; Mo(s) -0.98 2.50 0.02; Mo(s) 2.46 -0.47 0.04; Mo(s) -1.83 -1.95 0.03"}}, "run_times": ["a search for a fragment's poses with the learned potential PET-MAD (86 atoms): 191 s on 16 vCPUs (Intel Xeon).", "a search for a step's saddles with the learned potential PET-MAD (87 atoms): 2,747 s on 16 vCPUs (AMD EPYC).", "rev-vdW-DF2 search for a saddle and its ends in our DFT code, with the learned potential PET-MAD choosing the steps, 2 runs (87 atoms): 919 to 8,613 s each on 16 vCPUs (AMD EPYC, Intel Xeon).", "rev-vdW-DF2 relaxation of a slab in our DFT code (84 atoms): 71 s on 16 vCPUs (Intel Xeon).", "rev-vdW-DF2 single point on a slab in our DFT code, with a search for lower electronic states, 3 runs (84 to 87 atoms): 55 to 929 s each on 16 vCPUs (AMD EPYC, Intel Xeon).", "r²SCAN+rVV10 single point on a slab in our DFT code, with a search for lower electronic states, 2 runs (84 to 87 atoms): 183 to 842 s each on 16 vCPUs (AMD EPYC, Intel Xeon).", "optB88-vdW single point on a slab in our DFT code, with a search for lower electronic states, 2 runs (84 to 87 atoms): 77 to 81 s each on 16 vCPUs (AMD EPYC, Intel Xeon).", "RPBE single point on a slab in our DFT code, with a search for lower electronic states, 2 runs (84 to 87 atoms): 168 to 225 s each on 16 vCPUs (Intel Xeon).", "searches for saddles and their ends with a learned potential, and not DFT (87 atoms): 22 s on one shared H100.", "rev-vdW-DF2 force constants of an adsorbate by finite differences in our DFT code (87 atoms): 615 s on 16 vCPUs (Intel Xeon)."]}